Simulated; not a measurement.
{"formula": "Mg2Mn(PO4)2", "space_group": "P2_1/c", "property": "infrared spectrum", "method": {"name": "r²SCAN+U (U = 1.7 eV on Mn), from the harmonic vibrations at Γ and the Born charges, with those charges from Berry phases, and with the electronic permittivity in HSE06", "program": "dft", "known_error": "In our tests of r²SCAN on 200 measured infrared and Raman lines of 41 crystals, half of the frequencies were within 1.6% and nine in ten within 7%, soft ones worst, but no intensity was compared with a measurement; none of those tests was on a magnet."}, "notes": ["In our tests HSE06's electronic permittivity was 5% below the measured one in MnO, and 7 to 25% below PBEsol+U's in four oxides.", "By symmetry, the optical modes are 18Ag + 18Bg, seen in Raman spectra alone; and 20Au + 19Bu, seen in infrared spectra alone.", "The lines are at their harmonic, transverse frequencies. Stability away from Γ wasn't calculated. Intensities are areas, averaged over directions and for a mole of the formula as it's written. A relative one has the largest as 100, and is null where symmetry forbids the line. Brackets give the direction of the field that is absorbed. Only the main shares of the kinetic energy are given. A line with no motion named may still stretch bonds.", "The remaining notes are on the crystal's structure and ground state.", "In our tests on oxides of divalent Mn or Ni, the gap in r²SCAN with a U was mostly too narrow, by up to 1.8 eV.", "r²SCAN+U can choose the wrong magnetic order, or give one to a crystal that really has none."], "caution": "The crystal's structure or ground state is in some doubt; see the notes after the results.", "values": {"infrared_active_lines": 39, "strongest_line_cm-1": 1074, "its_intensity_km_per_mol": 1851, "total_intensity_km_per_mol": 8150, "highest_polar_longitudinal_frequency_cm-1": 1189, "lines": [{"frequency_cm-1": 89, "symmetry": "Au (∥ b)", "relative_intensity": 0, "raman_active": false, "kinetic_energy": "O 49%, Mn 30%"}, {"frequency_cm-1": 111, "symmetry": "Bg", "relative_intensity": null, "raman_active": true, "kinetic_energy": "O 55%, Mg 23%, P 22%", "motion": "shifts PO₄ groups"}, {"frequency_cm-1": 115, "symmetry": "Bu (⊥ b)", "relative_intensity": 0, "raman_active": false, "kinetic_energy": "Mn 48%, O 33%, Mg 17%"}, {"frequency_cm-1": 126, "symmetry": "Ag", "relative_intensity": null, "raman_active": true, "kinetic_energy": "O 53%, P 25%, Mg 22%", "motion": "shifts PO₄ groups"}, {"frequency_cm-1": 140, "symmetry": "Au (∥ b)", "relative_intensity": 0, "raman_active": false, "kinetic_energy": "Mn 73%, O 17%"}, {"frequency_cm-1": 141, "symmetry": "Bu (⊥ b)", "relative_intensity": 2, "raman_active": false, "kinetic_energy": "O 62%, Mn 29%"}, {"frequency_cm-1": 145, "symmetry": "Ag", "relative_intensity": null, "raman_active": true, "kinetic_energy": "O 54%, P 25%, Mg 21%", "motion": "shifts PO₄ groups"}, {"frequency_cm-1": 161, "symmetry": "Au (∥ b)", "relative_intensity": 3, "raman_active": false, "kinetic_energy": "Mn 58%, O 24%"}, {"frequency_cm-1": 169, "symmetry": "Ag", "relative_intensity": null, "raman_active": true, "kinetic_energy": "O 63%, P 25%", "motion": "shifts PO₄ groups"}, {"frequency_cm-1": 171, "symmetry": "Bg", "relative_intensity": null, "raman_active": true, "kinetic_energy": "O 82%", "motion": "turns PO₄ groups"}, {"frequency_cm-1": 174, "symmetry": "Ag", "relative_intensity": null, "raman_active": true, "kinetic_energy": "O 98%", "motion": "turns PO₄ groups"}, {"frequency_cm-1": 178, "symmetry": "Bu (⊥ b)", "relative_intensity": 2, "raman_active": false, "kinetic_energy": "O 49%, Mn 34%"}, {"frequency_cm-1": 182, "symmetry": "Bu (⊥ b)", "relative_intensity": 5, "raman_active": false, "kinetic_energy": "O 60%, Mn 37%"}, {"frequency_cm-1": 184, "symmetry": "Au (∥ b)", "relative_intensity": 0, "raman_active": false, "kinetic_energy": "O 51%, P 30%", "motion": "shifts PO₄ groups"}, {"frequency_cm-1": 192, "symmetry": "Bg", "relative_intensity": null, "raman_active": true, "kinetic_energy": "O 67%, Mg 22%", "motion": "turns PO₄ groups"}, {"frequency_cm-1": 213, "symmetry": "Ag", "relative_intensity": null, "raman_active": true, "kinetic_energy": "O 77%, Mg 21%", "motion": "turns PO₄ groups"}, {"frequency_cm-1": 223, "symmetry": "Bu (⊥ b)", "relative_intensity": 1, "raman_active": false, "kinetic_energy": "Mn 49%, O 41%"}, {"frequency_cm-1": 224, "symmetry": "Au (∥ b)", "relative_intensity": 1, "raman_active": false, "kinetic_energy": "O 83%", "motion": "turns PO₄ groups"}, {"frequency_cm-1": 229, "symmetry": "Bg", "relative_intensity": null, "raman_active": true, "kinetic_energy": "O 76%"}, {"frequency_cm-1": 234, "symmetry": "Au (∥ b)", "relative_intensity": 0, "raman_active": false, "kinetic_energy": "O 52%, Mn 32%"}, {"frequency_cm-1": 251, "symmetry": "Bg", "relative_intensity": null, "raman_active": true, "kinetic_energy": "O 61%, Mg 20%, P 20%", "motion": "shifts PO₄ groups"}, {"frequency_cm-1": 254, "symmetry": "Au (∥ b)", "relative_intensity": 2, "raman_active": false, "kinetic_energy": "O 70%, Mn 17%", "motion": "turns PO₄ groups"}, {"frequency_cm-1": 255, "symmetry": "Bu (⊥ b)", "relative_intensity": 15, "raman_active": false, "kinetic_energy": "O 36%, Mn 36%, Mg 17%"}, {"frequency_cm-1": 261, "symmetry": "Bg", "relative_intensity": null, "raman_active": true, "kinetic_energy": "O 67%, Mg 21%"}, {"frequency_cm-1": 265, "symmetry": "Ag", "relative_intensity": null, "raman_active": true, "kinetic_energy": "O 82%, Mg 15%", "motion": "turns PO₄ groups"}, {"frequency_cm-1": 277, "symmetry": "Au (∥ b)", "relative_intensity": 9, "raman_active": false, "kinetic_energy": "Mn 46%, O 40%"}, {"frequency_cm-1": 298, "symmetry": "Au (∥ b)", "relative_intensity": 1, "raman_active": false, "kinetic_energy": "Mg 61%, O 35%"}, {"frequency_cm-1": 298, "symmetry": "Bu (⊥ b)", "relative_intensity": 0, "raman_active": false, "kinetic_energy": "O 75%", "motion": "turns PO₄ groups"}, {"frequency_cm-1": 304, "symmetry": "Ag", "relative_intensity": null, "raman_active": true, "kinetic_energy": "O 49%, Mg 47%"}, {"frequency_cm-1": 334, "symmetry": "Bu (⊥ b)", "relative_intensity": 5, "raman_active": false, "kinetic_energy": "O 49%, Mg 47%"}, {"frequency_cm-1": 338, "symmetry": "Bg", "relative_intensity": null, "raman_active": true, "kinetic_energy": "O 69%, Mg 27%", "motion": "stretches Mg–O"}, {"frequency_cm-1": 353, "symmetry": "Bg", "relative_intensity": null, "raman_active": true, "kinetic_energy": "O 47%, Mg 42%"}, {"frequency_cm-1": 355, "symmetry": "Au (∥ b)", "relative_intensity": 0, "raman_active": false, "kinetic_energy": "O 56%, Mg 39%"}, {"frequency_cm-1": 355, "symmetry": "Bu (⊥ b)", "relative_intensity": 8, "raman_active": false, "kinetic_energy": "Mg 56%, O 31%"}, {"frequency_cm-1": 361, "symmetry": "Ag", "relative_intensity": null, "raman_active": true, "kinetic_energy": "Mg 55%, O 37%"}, {"frequency_cm-1": 378, "symmetry": "Au (∥ b)", "relative_intensity": 15, "raman_active": false, "kinetic_energy": "Mg 53%, O 39%", "motion": "stretches Mg–O"}, {"frequency_cm-1": 386, "symmetry": "Bu (⊥ b)", "relative_intensity": 31, "raman_active": false, "kinetic_energy": "Mg 55%, O 39%"}, {"frequency_cm-1": 414, "symmetry": "Ag", "relative_intensity": null, "raman_active": true, "kinetic_energy": "O 49%, Mg 47%"}, {"frequency_cm-1": 415, "symmetry": "Bg", "relative_intensity": null, "raman_active": true, "kinetic_energy": "Mg 68%, O 28%"}, {"frequency_cm-1": 448, "symmetry": "Bg", "relative_intensity": null, "raman_active": true, "kinetic_energy": "O 69%, Mg 26%", "motion": "bends PO₄ groups"}, {"frequency_cm-1": 460, "symmetry": "Ag", "relative_intensity": null, "raman_active": true, "kinetic_energy": "O 80%, Mg 19%", "motion": "bends PO₄ groups"}, {"frequency_cm-1": 460, "symmetry": "Bu (⊥ b)", "relative_intensity": 5, "raman_active": false, "kinetic_energy": "O 72%, Mg 17%", "motion": "bends PO₄ groups"}, {"frequency_cm-1": 463, "symmetry": "Au (∥ b)", "relative_intensity": 0, "raman_active": false, "kinetic_energy": "O 81%", "motion": "bends PO₄ groups"}, {"frequency_cm-1": 489, "symmetry": "Ag", "relative_intensity": null, "raman_active": true, "kinetic_energy": "O 74%, Mg 24%", "motion": "bends PO₄ groups"}, {"frequency_cm-1": 504, "symmetry": "Bg", "relative_intensity": null, "raman_active": true, "kinetic_energy": "O 81%, Mg 16%", "motion": "bends PO₄ groups"}, {"frequency_cm-1": 504, "symmetry": "Au (∥ b)", "relative_intensity": 0, "raman_active": false, "kinetic_energy": "O 73%, Mg 25%", "motion": "bends PO₄ groups"}, {"frequency_cm-1": 509, "symmetry": "Bu (⊥ b)", "relative_intensity": 1, "raman_active": false, "kinetic_energy": "O 79%, Mg 19%", "motion": "bends PO₄ groups"}, {"frequency_cm-1": 563, "symmetry": "Bu (⊥ b)", "relative_intensity": 3, "raman_active": false, "kinetic_energy": "O 64%, P 31%", "motion": "bends PO₄ groups"}, {"frequency_cm-1": 566, "symmetry": "Ag", "relative_intensity": null, "raman_active": true, "kinetic_energy": "O 61%, P 31%", "motion": "bends PO₄ groups"}, {"frequency_cm-1": 570, "symmetry": "Bg", "relative_intensity": null, "raman_active": true, "kinetic_energy": "O 69%, P 25%", "motion": "bends PO₄ groups"}, {"frequency_cm-1": 571, "symmetry": "Au (∥ b)", "relative_intensity": 9, "raman_active": false, "kinetic_energy": "O 70%, P 23%", "motion": "bends PO₄ groups"}, {"frequency_cm-1": 602, "symmetry": "Ag", "relative_intensity": null, "raman_active": true, "kinetic_energy": "O 76%, P 18%", "motion": "bends PO₄ groups"}, {"frequency_cm-1": 604, "symmetry": "Au (∥ b)", "relative_intensity": 11, "raman_active": false, "kinetic_energy": "O 68%, P 21%", "motion": "bends PO₄ groups"}, {"frequency_cm-1": 607, "symmetry": "Bg", "relative_intensity": null, "raman_active": true, "kinetic_energy": "O 82%", "motion": "bends PO₄ groups"}, {"frequency_cm-1": 607, "symmetry": "Bu (⊥ b)", "relative_intensity": 23, "raman_active": false, "kinetic_energy": "O 77%, P 17%", "motion": "bends PO₄ groups"}, {"frequency_cm-1": 632, "symmetry": "Ag", "relative_intensity": null, "raman_active": true, "kinetic_energy": "O 67%, P 30%", "motion": "bends PO₄ groups"}, {"frequency_cm-1": 635, "symmetry": "Bu (⊥ b)", "relative_intensity": 3, "raman_active": false, "kinetic_energy": "O 72%, P 23%", "motion": "bends PO₄ groups"}, {"frequency_cm-1": 646, "symmetry": "Bg", "relative_intensity": null, "raman_active": true, "kinetic_energy": "O 75%, P 21%", "motion": "bends PO₄ groups"}, {"frequency_cm-1": 651, "symmetry": "Au (∥ b)", "relative_intensity": 0, "raman_active": false, "kinetic_energy": "O 74%, P 20%", "motion": "bends PO₄ groups"}, {"frequency_cm-1": 966, "symmetry": "Au (∥ b)", "relative_intensity": 11, "raman_active": false, "kinetic_energy": "O 89%", "motion": "stretches P–O"}, {"frequency_cm-1": 971, "symmetry": "Ag", "relative_intensity": null, "raman_active": true, "kinetic_energy": "O 81%, P 19%", "motion": "stretches P–O"}, {"frequency_cm-1": 976, "symmetry": "Bu (⊥ b)", "relative_intensity": 13, "raman_active": false, "kinetic_energy": "O 92%", "motion": "stretches P–O"}, {"frequency_cm-1": 982, "symmetry": "Bg", "relative_intensity": null, "raman_active": true, "kinetic_energy": "O 96%", "motion": "stretches P–O symmetrically"}, {"frequency_cm-1": 1000, "symmetry": "Au (∥ b)", "relative_intensity": 76, "raman_active": false, "kinetic_energy": "O 64%, P 36%", "motion": "stretches P–O antisymmetrically"}, {"frequency_cm-1": 1001, "symmetry": "Ag", "relative_intensity": null, "raman_active": true, "kinetic_energy": "O 75%, P 25%", "motion": "stretches P–O"}, {"frequency_cm-1": 1010, "symmetry": "Bu (⊥ b)", "relative_intensity": 35, "raman_active": false, "kinetic_energy": "O 63%, P 36%", "motion": "stretches P–O antisymmetrically"}, {"frequency_cm-1": 1037, "symmetry": "Bu (⊥ b)", "relative_intensity": 46, "raman_active": false, "kinetic_energy": "O 59%, P 41%", "motion": "stretches P–O antisymmetrically"}, {"frequency_cm-1": 1055, "symmetry": "Au (∥ b)", "relative_intensity": 0, "raman_active": false, "kinetic_energy": "O 60%, P 39%", "motion": "stretches P–O antisymmetrically"}, {"frequency_cm-1": 1067, "symmetry": "Ag", "relative_intensity": null, "raman_active": true, "kinetic_energy": "O 62%, P 38%", "motion": "stretches P–O antisymmetrically"}, {"frequency_cm-1": 1069, "symmetry": "Bg", "relative_intensity": null, "raman_active": true, "kinetic_energy": "O 57%, P 43%", "motion": "stretches P–O antisymmetrically"}, {"frequency_cm-1": 1074, "symmetry": "Bu (⊥ b)", "relative_intensity": 100, "raman_active": false, "kinetic_energy": "O 60%, P 40%", "motion": "stretches P–O antisymmetrically"}, {"frequency_cm-1": 1074, "symmetry": "Ag", "relative_intensity": null, "raman_active": true, "kinetic_energy": "O 62%, P 37%", "motion": "stretches P–O antisymmetrically"}, {"frequency_cm-1": 1082, "symmetry": "Au (∥ b)", "relative_intensity": 0, "raman_active": false, "kinetic_energy": "O 59%, P 41%", "motion": "stretches P–O antisymmetrically"}, {"frequency_cm-1": 1095, "symmetry": "Bg", "relative_intensity": null, "raman_active": true, "kinetic_energy": "O 60%, P 40%", "motion": "stretches P–O antisymmetrically"}, {"frequency_cm-1": 1130, "symmetry": "Bg", "relative_intensity": null, "raman_active": true, "kinetic_energy": "O 61%, P 39%", "motion": "stretches P–O antisymmetrically"}]}, "structure": {"cell": {"a": 5.095, "b": 8.413, "c": 8.977, "beta": 121.08}, "sites": [["Mg", "4e", 0.0126, 0.1406, 0.6071], ["Mn", "2a", 0, 0, 0], ["P", "4e", 0.3298, 0.6986, 0.2973], ["O", "4e", 0.1704, 0.6372, 0.7379], ["O", "4e", 0.1783, 0.5791, 0.1449], ["O", "4e", 0.2714, 0.6524, 0.4435], ["O", "4e", 0.3277, 0.2067, 0.1371]], "relaxed_in": "r²SCAN+U (U = 1.7 eV on Mn)", "starting_structure": "a calculated one from the Materials Project"}, "ground_state": {"method": "r²SCAN+U", "program": "dft", "energy_above_hull_meV_per_atom": 4, "magnetic_order": "antiferromagnetic"}, "notes_on_the_results": {"notes": ["The Born charges, as means over directions and each element's atoms, are 2.03 for Mg, 2.44 for Mn, 3.40 for P and −1.66 for O.", "The remaining notes are on the crystal's structure and ground state.", "In rougher runs, whose k-points may differ, another magnetic order has nearly the lowest one's energy, and a gap in r²SCAN+U that is about 0.3 eV narrower."]}, "run_times": {"this_property": ["r²SCAN+U finite-difference Γ-point phonons with their ground state (26 atoms, 36 k-points, spin-polarised): 51 min on 16 vCPUs (AMD EPYC).", "r²SCAN+U single point with Berry-phase polarisation, 40 runs (26 atoms, 45 k-points, spin-polarised): 49 s to 2.0 min each on 16 vCPUs, summing to 60 min.", "HSE06 single point (26 atoms, 8 k-points, spin-polarised): 28 s on 16 vCPUs (AMD EPYC).", "HSE06 DFPT permittivity and Born charges with their ground state (26 atoms, 8 k-points, spin-polarised): 11 min on 16 vCPUs (AMD EPYC).", "Together these used 33 vCPU-hours."]}}